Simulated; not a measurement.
{"formula": "U2Co3Al9", "space_group": "Cmcm", "property": "relaxed structure and formation energy", "method": {"name": "r²SCAN", "program": "dft", "known_error": "On compounds of Pa to Cm in our tests, with or without rVV10, it missed over 50 measured formation enthalpies by 0.07 to 0.08 eV per atom and 147 volumes by 2.2% on average. Its competing phases and elements may have used any of our builds. Put on one zero, their energies agreed within 0.13 meV per atom in nine of ten, but about one magnetic run in fifty ended in another state."}, "notes": ["A learned potential took the relaxation's first steps, and DFT finished it. No distortion of lower symmetry was looked for, except any that an order of spins or orbitals brings, so the crystal may be unstable against one.", "The values with spin–orbit coupling rest on a further run, with no atom moved and the spins started along c. All the others leave it out. With Pa to Cm we haven't tested the coupling's effect on the formation energy against measurement, and it can differ much between functionals and between programs.", "The hull is built from a list of measured and predicted phases of these elements, in the same method. Most of those were relaxed by a learned potential and then loosely by DFT, which in a few left the potential's cell as it was.", "In our tests the cohesive energies of 22 transition metals missed by 0.4 eV per atom on average, and a compound carries its elements' errors in proportion.", "In our tests the cohesive energies of Th to Cm missed by up to 1 eV per atom.", "The states at the Fermi level are averaged over about 0.1 eV.", "A label such as Co1 counts that element's sites, in the structure's order.", "Our list of phases has no other structure of this formula, so none was compared.", "r²SCAN puts the magnetic metals Cr, Fe and Co too low in energy beside many of their compounds, so one that has been made can seem unstable, most of all where that element is among its competing phases. In our tests, the formation energies of CoSb, Co₂P, Zr₂Co, HfCo₂, FeGe, FeSi and Cr₃Si lay about 0.1 to 0.2 eV per atom above measured ones, but those of Pt's alloys with Cr or Fe (CrPt₃, FePt, FePt₃ and Fe₃Pt) lay about as far below.", "A partly filled 5f shell has several states in r²SCAN, and a calculation can end in one that is up to 0.1 eV per atom above the lowest, with another gap and another ranking of the magnetic orders. In our tests, r²SCAN's volumes for metals with moments on uranium ran from 4% too small to 7% too large.", "The moments on uranium are the spins alone, without the orbital moment, which opposes the spin and is usually as large or larger. The real moments on uranium, and their order, may be quite different, and in many such metals they vanish.", "Uranium has no stable isotope, so this crystal is radioactive.", "DFT can miss strong correlation in the 5f bands of uranium, so the real states at the Fermi level may be quite different.", "r²SCAN can give a metal moments that are too large, or that the real one lacks, and can choose the wrong order."], "structure": {"cell": {"a": 12.743, "b": 7.5, "c": 9.167}, "sites": [["U", "8g", 0.1595, 0.1687, 0.25], ["Co", "4a", 0, 0, 0], ["Co", "8e", 0.3276, 0, 0], ["Al", "4c", 0, 0.8715, 0.25], ["Al", "8f", 0, 0.3337, 0.0406], ["Al", "8g", 0.1064, 0.5519, 0.25], ["Al", "16h", 0.1679, 0.1681, 0.5714]], "relaxed_in": "r²SCAN", "before_relaxation": {"source": "a calculated one from the Materials Project", "space_group": "Cmcm", "cell": {"a": 12.833, "b": 7.522, "c": 9.199}, "sites": [["U", "8g", 0.1604, 0.1655, 0.25], ["Co", "4a", 0, 0, 0], ["Co", "8e", 0.3267, 0, 0], ["Al", "4c", 0, 0.8737, 0.25], ["Al", "8f", 0, 0.3332, 0.0476], ["Al", "8g", 0.1079, 0.5511, 0.25], ["Al", "16h", 0.1684, 0.168, 0.5728]]}}, "values": {"formation_energy_eV_per_atom": -0.378, "energy_above_hull_meV_per_atom": 21, "cohesive_energy_eV_per_atom": 4.48, "band_gap_eV": 0.0, "states_at_fermi_level_per_eV_per_atom": 0.35, "unenhanced_sommerfeld_coefficient_mJ_per_K2_per_mol_of_atoms": 0.82, "density_g_per_cm3": 6.79, "volume_Å3_per_atom": 15.64, "magnetic_order": "antiferromagnetic", "kind_of_order_is_decided_in_this_method": true, "net_moment_μB_per_formula_unit": 0.0, "formation_energy_with_spin_orbit_eV_per_atom": -0.386, "band_gap_with_spin_orbit_eV": 0.0, "states_at_fermi_level_with_spin_orbit_per_eV_per_atom": 0.37, "dimensions_of_bonding": 3, "is_polar": false, "nearest_neighbours_Å": {"Co–Al": 2.47, "U–Al": 2.95}, "neighbours": {"U": "11 Al at 2.95 to 3.11 Å and 6 Co (2 at 3.31 and 4 at 3.38 Å)", "Co1": "8 Al (2 at 2.49, 2 at 2.53 and 4 at 2.57 Å) and 4 U at 3.31 Å [icosahedron]", "Co2": "8 Al at 2.47 to 2.57 Å", "Al1 and Al3": "2 Co at 2.47 to 2.49 Å, 8 Al at 2.71 to 3.11 Å and 2 U at 2.95 to 3.11 Å [distorted icosahedron]", "Al2": "3 Co (1 at 2.53 and 2 at 2.55 Å), 8 Al at 2.60 to 3.11 Å and 2 U at 3.06 Å", "Al4": "3 Co (1 at 2.48 and 2 at 2.57 Å), 5 Al at 2.68 to 2.84 Å and 3 U (1 at 2.95, 1 at 3.00 and 1 at 3.01 Å)"}, "lowest_mixture_of_other_formulas": [{"formula": "U4CoAl12", "space_group": "Im-3m", "share_of_atoms": 0.567, "formation_energy_eV_per_atom": -0.324, "structure_is_by_analogy": true}, {"formula": "CoAl", "space_group": "Pm-3m", "share_of_atoms": 0.305, "formation_energy_eV_per_atom": -0.537, "structure_is_from": "the Materials Project"}, {"formula": "U2Co6Al19", "space_group": "C2/m", "share_of_atoms": 0.129, "formation_energy_eV_per_atom": -0.394, "structure_is_from": "the Materials Project"}], "energy_above_that_mixture_meV_per_atom": 21}, "notes_on_the_results": {"notes": ["The formation energy is relative to α-U, ferromagnetic fcc Co (lower in r²SCAN than its usual form) and fcc Al.", "The relaxed crystal is itself among the listed phases, one from the Materials Project, and the Materials Project or the COD lists a sample in its space group."]}, "run_times": {"relaxation_and_ground_state": ["The learned potential PET-OMat, first guess at the structure, which DFT may not use (28 atoms): 8 s on 4 vCPUs (Intel Xeon).", "r²SCAN single point (28 atoms, 3×3×3 k-mesh, spin-polarised): 40 s on 4 vCPUs (AMD EPYC).", "r²SCAN single point, 20 runs: from 10 s (28 atoms, 135 k-points, light settings) to 94 s (56 atoms, 90 k-points, spin-polarised, light settings) on 16 vCPUs, summing to 19 min.", "r²SCAN relaxation (28 atoms, 96 k-points, spin-polarised, 6 steps): 4.9 min on 16 vCPUs (AMD EPYC).", "r²SCAN single point with band energies (56 atoms, 96 k-points, bands at 72 k-points, spin-polarised): 2.7 min on 16 vCPUs (AMD EPYC).", "r²SCAN single point with density of states (56 atoms, 24 k-points, 192-point k-mesh for the density of states, spin-polarised): 68 s on 16 vCPUs (AMD EPYC).", "r²SCAN+SOC single point with density of states (56 atoms, 24 k-points, 192-point k-mesh for the density of states): 4.9 min on 16 vCPUs (AMD EPYC).", "Together these used 8.7 vCPU-hours."]}}